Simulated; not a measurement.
{"material": "amorphous ZrO₂", "defect": "La in place of Zr", "method": "These results are calculated by density functional theory, in the hybrid HSE06 unless a key names another functional. The film is modelled by 6 periodic cells, with no surface, which were chosen from 12 for a low energy and a wide gap. First the learned potential PET-MAD-S 1.6 quenched them from the melt at about 70 K/ps, with springs to keep hot anions from pairing. r²SCAN then aged each by keeping whichever of over 100 local disturbances lowered it, and r²SCAN+rVV10 relaxed it to zero stress. Plain r²SCAN then relaxed its atoms once more. Each site is a random Zr atom of a cell. The film only relaxes about the defect, and isn't melted or annealed with it, so an impurity that was there during growth may be bonded otherwise. Our plane-wave PAW DFT code relaxed each charge at fixed volume and spin, first in r²SCAN (500 eV) from distorted starts and from the neighbouring charges' structures, and then in HSE06 (450 eV) from the best of those, at Γ. Spin–orbit coupling and zero-point motion are left out. Charged cells have Kumagai and Oba's correction, and vertical levels that of Gake et al., both in our own code, with the film's dielectric constants from perturbation theory in r²SCAN, at Γ in one to three of its cells.", "known_error": "In our tests, mostly on vacancies, H and main-group guests in oxides and nitrides, a site's thermodynamic level in HSE06 moved by 0.05 eV in VASP at the same structures (root mean square), by 0.2 in a cell four times as large, and by 0.2 with 60% more starts, which moved a mean of six sites by 0.1. Most hardly moved, and a few by 1 eV or more. Those starts moved HSE06's vertical levels by 0.4 eV, and formation energies in both HSE06 and r²SCAN by 0.2, apart from two sites in Si₃N₄. Where we compared them, HSE06's gaps of such cells lay from about 1.5 eV under measured ones (SiO₂ and AlN) to about 1 over (Nb₂O₅), so whether a level near an edge is in a real film's gap isn't settled.", "check_against_measurements": "In HSE06, eleven vertical levels in amorphous oxides were 0.9 eV from measured absorption, photoemission and detrapping energies (root mean square), which misses our bar of 0.6, though an absorption also has the attraction that these leave out. The error in a change was 1.2 eV, against 2.1 for predicting none. HSE06's thermodynamic levels in two silicate glasses failed against redox potentials in melts: under 80% of pairs were in order, and changes were worse than predicting none. A melt compensates each charge and these cells don't, and the errors follow the defect's charge, by about 1 eV for each unit.", "definitions": "A level is the Fermi level at which two relaxed charges are equal in energy, whatever barrier lies between them. A vertical level keeps the atoms of its first charge, and has no attraction between electron and hole. Each method's edges are its own highest filled and lowest empty levels of the same cell with nothing added. They can be tail states, and they and the film's own traps can lie on the miscoordinated atoms that a fast quench leaves. U is the level at which a charge gains an electron less that at which it loses one. It is given only at sites where every carrier is on or beside the defect, and the spin on the La changes in both steps with no bond between anions made or broken, so its mean needn't be the difference of the mean levels. A carrier counts as spread if under about half of it lies in a sphere of 15 atoms' volume. So small a cell can't hold a shallow, hydrogen-like state. A state with no unpaired electron is spin-restricted. Each method has its own state of each charge, which is the lowest that it found, except that one with a spread carrier has to be 0.7 eV lower to count, and one with a carrier trapped elsewhere 0.5 eV. Charges that weren't tried can be lower, as the film itself can trap further carriers. A bond is any contact within 0.45 Å of the covalent radii's sum that no third atom bridges at over 80°. Formation energies have the Fermi level at the method's own valence edge, and exchange atoms with double hcp La and ω-Zr. They leave out what the glass itself gained, where undoing the defect shows a gain. If the La held all the change, its formal valence would be the charge plus 4. An atom's spin or share is that in its Voronoi cell.", "charges_tried": ["0", "−1"], "site": "6 of 6", "place_angstrom": [8.81, 6.31, 2.68], "bonds_of_the_Zr_that_was_there_in_r2scan": "O at 2.00, O at 2.05, O at 2.06, O at 2.11, O at 2.13, O at 2.21 Å", "the_host_cells_atoms_by_number_of_bonds_in_r2scan": {"O": {"2": 3, "3": 46, "4": 23}, "Zr": {"5": 1, "6": 15, "7": 19, "8": 1}}, "structure_before_relaxing_made_from_the_r2scan_host": {"lattice_angstrom": [[10.994, 0.081, 0.074], [0.081, 10.905, 0.126], [0.074, 0.126, 11.398]], "positions_angstrom": {"O1": [4.86, 6.27, 2.72], "O2": [1.33, 9.78, 9.16], "O3": [1.56, 4.63, 2.19], "O4": [8.63, 9.08, 5.44], "O5": [1.15, 8.59, 0.86], "O6": [3.17, 3.55, 7.18], "O7": [1.29, 1.63, 1.76], "O8": [3.25, 0.79, 4.55], "O9": [8.78, 1.88, 11.35], "O10": [1.94, 6.89, 8.3], "O11": [4.23, 0.2, 7.14], "O12": [4.74, 4.0, 4.58], "O13": [1.36, 8.25, 5.72], "O14": [10.68, 7.02, 3.38], "O15": [9.12, 9.49, 0.29], "O16": [6.85, 5.17, 5.95], "O17": [9.93, 2.84, 2.06], "O18": [4.96, 5.86, 8.53], "O19": [7.55, 9.6, 9.31], "O20": [2.74, 5.62, 5.71], "O21": [7.05, 10.8, 6.62], "O22": [7.15, 7.21, 10.56], "O23": [6.08, 8.7, 4.34], "O24": [2.41, 1.27, 8.63], "O25": [8.53, 10.79, 3.04], "O26": [8.61, 3.41, 7.22], "O27": [5.68, 0.13, 3.44], "O28": [7.58, 5.42, 1.07], "O29": [0.25, 1.06, 4.26], "O30": [7.29, 3.99, 10.38], "O31": [9.87, 10.48, 9.27], "O32": [3.7, 9.11, 5.3], "O33": [3.99, 8.4, 8.26], "O34": [10.1, 6.32, 1.08], "O35": [4.88, 6.81, 5.82], "O36": [9.74, 4.17, 11.08], "O37": [2.22, 6.03, 0.09], "O38": [5.79, 3.35, 7.77], "O39": [5.4, 1.76, 5.48], "O40": [8.26, 4.4, 3.23], "O41": [3.13, 10.69, 11.05], "O42": [10.56, 3.95, 4.82], "O43": [4.65, 7.76, 10.76], "O44": [3.84, 3.52, 2.21], "O45": [0.65, 4.57, 8.17], "O46": [1.56, 3.14, 10.99], "O47": [7.77, 1.54, 8.84], "O48": [0.28, 0.12, 0.01], "O49": [0.97, 2.34, 6.91], "O50": [8.19, 2.13, 5.07], "O51": [9.76, 0.25, 6.69], "O52": [10.43, 7.45, 10.1], "O53": [6.68, 10.76, 0.66], "O54": [9.17, 5.47, 8.89], "O55": [4.88, 5.27, 11.4], "O56": [10.93, 6.08, 6.26], "O57": [7.51, 7.74, 2.2], "O58": [3.2, 4.48, 9.71], "O59": [2.13, 3.36, 4.54], "O60": [9.99, 8.19, 7.39], "O61": [2.49, 6.91, 3.2], "O62": [8.65, 6.5, 4.8], "O63": [4.62, 2.54, 10.69], "O64": [10.85, 9.64, 4.29], "O65": [10.77, 2.22, 9.39], "O66": [2.59, 9.57, 2.97], "O67": [6.43, 2.47, 2.07], "O68": [5.2, 10.3, 9.78], "O69": [3.85, 0.82, 1.68], "O70": [1.78, 10.8, 6.7], "O71": [5.13, 8.7, 1.71], "O72": [6.96, 8.06, 7.41], "Zr73": [1.81, 3.17, 8.94], "Zr74": [4.86, 4.76, 6.45], "Zr75": [0.59, 2.77, 3.28], "Zr76": [10.78, 2.15, 0.3], "Zr77": [8.27, 11.0, 10.63], "Zr78": [2.06, 10.68, 1.35], "Zr79": [8.59, 9.63, 7.56], "Zr80": [4.85, 0.69, 11.36], "Zr81": [5.99, 8.37, 9.26], "Zr82": [1.09, 4.3, 6.12], "Zr83": [8.92, 3.3, 9.26], "Zr84": [1.01, 6.73, 1.73], "Zr85": [5.31, 10.55, 5.5], "Zr86": [2.97, 1.64, 6.38], "Zr87": [1.74, 10.13, 4.79], "Zr88": [10.83, 6.56, 8.28], "Zr89": [9.38, 0.24, 4.6], "Zr90": [4.16, 8.17, 3.35], "Zr91": [8.58, 4.17, 5.24], "Zr92": [4.9, 2.08, 3.3], "Zr93": [6.91, 7.29, 5.61], "Zr94": [7.09, 1.93, 6.89], "Zr95": [8.93, 6.11, 10.81], "Zr96": [6.99, 9.75, 2.47], "Zr97": [0.28, 0.51, 7.99], "Zr98": [10.95, 9.33, 10.79], "Zr99": [10.35, 7.87, 5.25], "Zr100": [8.01, 3.36, 1.32], "Zr101": [3.33, 10.3, 8.94], "Zr102": [2.94, 4.11, 0.49], "Zr103": [3.01, 7.53, 6.56], "Zr104": [3.26, 4.99, 3.58], "Zr105": [5.44, 4.09, 9.67], "Zr106": [3.37, 6.56, 9.74], "Zr107": [5.81, 6.78, 0.9], "La108": [8.81, 6.31, 2.68]}}, "gap_in_hse06_ev": 5.24, "gap_in_r2scan_ev": 4.07, "levels": [{"charges": "0/−1", "above_valence_edge_in_hse06_ev": 0.78, "below_conduction_edge_in_hse06_ev": 4.46, "above_valence_edge_in_r2scan_ev": 0.13, "notes_on_hse06": ["Here the spin changes on the atoms beside the La, and hardly on the La itself."]}], "vertical_levels": [{"from_charge": "0", "to_charge": "−1", "above_valence_edge_in_hse06_ev": 2.43, "below_conduction_edge_in_hse06_ev": 2.81}], "states_in_hse06": [{"charge": "0", "unpaired_electrons": 1, "carriers": "on or beside the defect", "lowest_of_the_charges_tried_at_fermi_levels": "below 0.78 eV", "formation_energy_in_r2scan_ev": 3.9, "bonds_of_the_added_La": "O at 2.24, O at 2.30, O at 2.34, O at 2.37, O at 2.38, O at 2.40 Å", "atoms_with_most_spin": [{"atom": "O34", "spin": 0.57, "from_the_added_atom_angstrom": 2.4, "bonds": "Zr at 2.20, Zr at 2.22, La at 2.40 Å"}, {"atom": "O52", "spin": 0.38, "from_the_added_atom_angstrom": 4.3, "bonds": "Zr at 2.15, Zr at 2.15, Zr at 2.20 Å"}], "other_minima": [{"uncorrected_energy_over_this_in_hse06_ev": -0.16, "unpaired_electrons": 1, "carriers": "some trapped elsewhere in the film"}], "unpaired_electrons_tried_in_either_method": [1], "starts": {"HSE06": 4, "r²SCAN": 9}, "largest_force_ev_per_angstrom": 0.015, "relaxed_positions_of_atoms_that_moved_over_0.15_angstrom": {"O3": [1.61, 4.76, 2.11], "O8": [3.1, 0.9, 4.55], "O14": [10.84, 7.1, 3.37], "O25": [8.41, 10.69, 3.16], "O27": [5.49, 0.03, 3.43], "O28": [7.52, 5.29, 0.99], "O30": [7.33, 4.17, 10.11], "O34": [10.21, 6.57, 0.77], "O40": [8.09, 4.24, 3.32], "O56": [11.1, 6.12, 6.3], "O57": [7.31, 7.89, 1.82], "O59": [2.06, 3.48, 4.43], "O62": [8.74, 6.44, 5.01], "O71": [4.97, 8.78, 1.68], "Zr84": [1.14, 6.84, 1.75], "Zr95": [8.79, 6.01, 10.7], "Zr100": [7.95, 3.32, 1.46]}}, {"charge": "−1", "unpaired_electrons": 0, "lowest_of_the_charges_tried_at_fermi_levels": "above 0.78 eV", "formation_energy_in_r2scan_ev": 4.03, "correction_included_in_hse06_ev": 0.0, "bonds_of_the_added_La": "O at 2.25, O at 2.28, O at 2.33, O at 2.36, O at 2.37, O at 2.41 Å", "unpaired_electrons_tried_in_either_method": [0], "starts": {"HSE06": 1, "r²SCAN": 7}, "largest_force_ev_per_angstrom": 0.026, "relaxed_positions_of_atoms_that_moved_over_0.15_angstrom": {"O14": [10.85, 7.12, 3.45], "O25": [8.42, 10.68, 3.14], "O27": [5.52, 0.06, 3.42], "O30": [7.26, 3.99, 10.22], "O34": [10.21, 6.37, 0.99], "O40": [8.1, 4.24, 3.31], "O56": [11.11, 6.13, 6.3], "O57": [7.31, 7.92, 1.78], "O62": [8.75, 6.43, 5.09], "O71": [4.96, 8.78, 1.68], "La108": [8.74, 6.45, 2.73]}}]}